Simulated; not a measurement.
{"formula": "Mg7NiO8", "space_group": "P4/mmm", "property": "surface energy and band edges", "of": {"face": "(2 0 1)", "terminations": ["half a plane of Mg2O2, with Mg2O2 at 0.51 Å and MgNiO2 at 1.02 Å beneath it as cut", "half a plane of Mg2O2, with Mg2O2 at 0.51 Å and MgNiO2 at 1.02 Å beneath it as cut"]}, "method": {"name": "r²SCAN+U (U = 2.4 eV on Ni) on a slab, with HSE06 for the band edges that are marked so", "program": "dft", "known_error": "Magnets with a gap are untested, and on ten faces of other crystals ionisation energies were on average 0.8 eV too low in r²SCAN and 0.4 eV off in HSE06, and up to 1.7 and 1.1 too low. No slab in those tests had a U."}, "notes": ["The slab was started in the crystal's magnetic order, and no other was tried at the face.", "The band edges are the crystal's own, and leave out the face's states in the gap, which either side may hold.", "The moments are sizes, for each element's outermost atoms, however deep those lie. Each is within a sphere whose radius is about 0.4 of its atom's shortest bond, so a change in that bond at the face changes the value by that alone.", "The cut leaves half of one plane on each side, and a face that ends in a whole plane can have very different values.", "The cut breaks 24.7 Mg–O (2.09 to 2.11 Å) and 2.7 Ni–O (2.10 Å) bonds per nm², for the two new faces together.", "The slab's two sides end in the same planes, but their atoms may lie differently, so its energy and stress are their means, and any pair of numbers has one for each.", "With a U, the d or f electrons at a face may have several states, and no other was sought.", "The slab is bare and stoichiometric. A learned potential (PET-OMat) chose its cut and starting positions, from which r²SCAN+U relaxed it, with its middle held. A reconstruction may have been missed.", "The remaining notes are on the crystal's structure and ground state.", "In our tests on oxides of divalent Mn or Ni, the gap in r²SCAN with a U was mostly too narrow, by up to 1.8 eV.", "r²SCAN+U can choose the wrong magnetic order, or give one to a crystal that really has none."], "structure": {"cell": {"a": 4.203, "c": 8.399}, "sites": [["Mg", "1a", 0, 0, 0], ["Mg", "1b", 0, 0, 0.5], ["Mg", "1c", 0.5, 0.5, 0], ["Mg", "4i", 0, 0.5, 0.2513], ["Ni", "1d", 0.5, 0.5, 0.5], ["O", "2e", 0, 0.5, 0.5], ["O", "2f", 0, 0.5, 0], ["O", "2g", 0, 0, 0.2508], ["O", "2h", 0.5, 0.5, 0.2491]], "relaxed_in": "r²SCAN+U (U = 2.4 eV on Ni)", "starting_structure": "a calculated one, made by putting other elements into a structure from the Materials Project or the Crystallography Open Database and relaxing it with the learned potential PET-OMat", "slab": {"atoms": 256, "thickness_A": 16.3, "surface_cell": {"a": 8.41, "b": 17.82, "gamma": 76.4}}}, "values": {"mean_surface_energy_J_per_m2": 1.49, "ionisation_energy_eV": [5.18, 5.22], "electron_affinity_eV": [1.09, 1.13], "ionisation_energy_hse06_eV": [5.78, 5.81], "electron_affinity_hse06_eV": [0.45, 0.49], "filled_surface_states_above_valence_top_eV": 0.55, "empty_surface_states_below_conduction_bottom_eV": 0.5, "mean_tensile_surface_stress_averaged_over_directions_N_per_m": 2.2, "outer_atoms_move_out_from_slab_middle_A": [{"Mg": -0.01, "O": 0.07}, {"Mg": -0.01, "O": 0.07}], "moment_within_spheres_of_topmost_atoms_μB": [{"Ni": 1.62}, {"Ni": 1.63}], "their_moment_within_spheres_in_the_crystal_μB": [{"Ni": 1.66}, {"Ni": 1.66}]}, "ground_state": {"method": "r²SCAN+U", "program": "dft", "energy_above_hull_meV_per_atom": 1, "magnetic_order": "antiferromagnetic"}, "notes_on_the_results": {"notes": ["Another cut of this face gives 1.48 J/m², as the mean of its two sides."]}, "run_times": {"this_property": ["The learned potential PET-OMat, first guess at the structure, which DFT may not use (32 atoms): 8 s on 4 vCPUs (AMD EPYC).", "The learned potential PET-OMat, screening and relaxations of candidate slabs, 5 runs: from 12 s (at most 96 atoms) to 4.0 min (at most 200 atoms, 7 faces) on 16 vCPUs (AMD EPYC), summing to 7.3 min.", "r²SCAN+U single point, 15 runs (spin-polarised): from 11 s (32 atoms, 108 k-points) to 4.0 min (160 atoms, 9 k-points, cell with vacuum) on 16 vCPUs, summing to 19 min.", "r²SCAN+U single point, 4 runs (spin-polarised): from 11 s (32 atoms, 48 k-points) to 59 s (64 atoms, 16 k-points, cell with vacuum) on 4 vCPUs, summing to 2.2 min.", "r²SCAN+U single point, 4 runs (256 atoms, 9 k-points, spin-polarised, cell with vacuum): 4.8 to 7.1 min each on 32 vCPUs (AMD EPYC), summing to 24 min.", "r²SCAN+U relaxation in a fixed cell (64 atoms, 9 k-points, spin-polarised, cell with vacuum, 4 steps): 31 s on 4 vCPUs (AMD EPYC 9R45).", "r²SCAN+U relaxation in a fixed cell, 8 runs (spin-polarised, cell with vacuum): from 26 s (96 atoms, 9 k-points, 4 steps) to 3.4 min (256 atoms, 2 k-points, 4 steps) on 16 vCPUs (AMD EPYC), summing to 13 min.", "r²SCAN+U relaxation in a fixed cell (64 atoms, 9 k-points, spin-polarised, cell with vacuum, 4 steps): 5 s on one H100 GPU.", "r²SCAN+U single point with band energies, 3 runs (spin-polarised, cell with vacuum): from 80 s (96 atoms, 16 k-points, bands at 17 k-points) to 3.6 min (160 atoms, 9 k-points, bands at 16 k-points) on 16 vCPUs (AMD EPYC), summing to 6.7 min.", "r²SCAN+U single point with band energies (32 atoms, 32 k-points, bands at 1 k-point, spin-polarised): 16 s on 4 vCPUs (AMD EPYC).", "r²SCAN+U single point with band energies, 2 runs (256 atoms, 9 k-points, bands at 15 k-points, spin-polarised, cell with vacuum): 15 to 16 min each on 32 vCPUs (AMD EPYC).", "HSE06 single point with band energies (32 atoms, 32 k-points, bands at 2 k-points, spin-polarised): 47 s on 16 vCPUs (AMD EPYC).", "HSE06 single point, 2 runs (64 atoms, 9 k-points, spin-polarised, cell with vacuum): 43 to 45 min each on 16 vCPUs (AMD EPYC).", "HSE06 single point, 3 runs (spin-polarised, cell with vacuum): from 52 min (96 atoms, 4 k-points) to 5.4 h (160 atoms, 2 k-points) on 32 vCPUs, summing to 11 h.", "Together these used 424 vCPU-hours and 5 s of an H100.", "These runs were for 5 cuts of its faces together."]}}